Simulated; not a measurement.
{"formula": "Mg3Nb6O11", "space_group": "P-3m1", "property": "vacancy", "of": {"defect": "Mg vacancy", "site": ["Mg", "1a", 0, 0, 0], "charge": 0}, "method": {"name": "r²SCAN supercell, relaxed in a fixed cell", "program": "dft", "known_error": "In 25 pure metals the vacancy's energy was 0.3 eV from the measured one on average and up to 1.1 eV off, and five vacancies other than O's in compounds with a gap were 0.2 to 1.1 eV too low; no alloy or metallic compound was checked, and of magnetic compounds only two oxides, whose O vacancies were 0.3 and 0.9 eV too high."}, "notes": ["It is in a supercell of 120 atoms that repeats every 10.5 Å.", "In the compound the chemical potential of Mg is at most its element's, and wherever it is lower, the vacancy costs less by as much.", "Only the neutral defect was calculated, though in a crystal with a gap a charged one may cost less.", "An element's sites are numbered in the order in which the structure lists them."], "caution": "Some of these results are doubtful; see the notes after them.", "values": {"formation_energy_with_its_atom_put_in_its_element_eV": 3.41, "the_same_with_no_atom_moved_eV": 5.08, "element_as": "hcp Mg (space group P6_3/mmc)", "change_of_net_moment_muB": null}, "structure": {"cell": {"a": 6.049, "c": 7.467}, "sites": [["Mg", "1a", 0, 0, 0], ["Mg", "2d", "1/3", "2/3", 0.0765], ["Nb", "6i", 0.1544, 0.8456, 0.653], ["O", "2d", "1/3", "2/3", 0.8123], ["O", "3f", 0.5, 0, 0.5], ["O", "6i", 0.1559, 0.8441, 0.1733]], "relaxed_in": "r²SCAN", "starting_structure": "a measured one from the Crystallography Open Database"}, "ground_state": {"method": "r²SCAN", "program": "dft", "energy_above_hull_meV_per_atom": 0, "magnetic_order": "none"}, "notes_on_the_results": {"notes": ["Of the sites that DFT relaxed, the cheapest is Mg1.", "Relaxing moves the nearest atoms: 6 O by 0.17 Å outwards.", "It has no moment. A state with 1.8 μB lies 0.04 eV lower in this cell. It was set aside, since it lies higher once each has its estimated correction for band filling. That estimate is rough for such a vacancy, so its moment is unsure. The crystal's gap in r²SCAN is 0.50 eV, and the vacancy leaves 2.0 holes in the valence band or near it. Electrons or holes crowd the band of so small a cell, and an estimate of that, 0.20 eV, has been taken off the energy. Even so, the vacancy's energy can lie 0.5 eV from a lone one's.", "Many real oxides, nitrides and halides trap a hole on one or two anions beside a cation's vacancy, and a functional without exact exchange tends to spread it. So such a vacancy's empty levels may lie much deeper in the gap, and nothing here shows that it is a shallow acceptor.", "A learned potential (PET-OMat) gave DFT its first guesses, and found no other low minimum by pushing the atoms around this vacancy. Four further starting structures for DFT had a new bond between two of the vacancy's anions. Those gave no clearly lower form. Also relaxed: Mg2, 0.99 eV higher (its largest move is O's 0.24 Å).", "The remaining notes are on the crystal's structure and ground state.", "At its size, the gap in r²SCAN is typically 20 to 40% too narrow, by our tests, and can be under half the real one."]}, "run_times": {"this_property": ["The learned potential PET-OMat, relaxations of a supercell with a vacancy (119 atoms, 2 defect positions): 1.9 min on 16 vCPUs (AMD EPYC).", "r²SCAN relaxation in a fixed cell, 13 runs (12 k-points): from 33 s (119 atoms, 5 steps) to 7.0 min (119 atoms, spin-polarised, 10 steps) on 16 vCPUs, summing to 37 min.", "r²SCAN single point, 21 runs (119 atoms): from 31 s (12 k-points) to 10 min (12 k-points, spin-polarised) on 16 vCPUs, summing to 60 min.", "r²SCAN single point (20 atoms, 72 k-points): 9 s on 4 vCPUs (AMD EPYC).", "Together these used 26 vCPU-hours.", "Its runs, timed or not, include those on the perfect crystal, but not any shared ones behind its element's energy."]}}